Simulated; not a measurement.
{"formula": "Sr3Ta2O2N4", "space_group": "I4/mmm", "property": "relaxed structure and formation energy", "method": {"name": "r²SCAN", "program": "our DFT code", "known_error": "On compounds other than oxides and halides in our tests, it missed measured formation enthalpies by 0.06 eV per atom and volumes by 1.6% on average. Its competing phases and elements may have used any of our builds. Put on one zero, their energies agreed within 0.13 meV per atom in nine of ten, but about one magnetic run in fifty ended in another state."}, "notes": ["A learned potential took the relaxation's first steps, and DFT finished it. No distortion of lower symmetry was looked for, except any that an order of spins or orbitals brings, so the crystal may be unstable against one.", "The values with spin–orbit coupling rest on a further run, with no atom moved. All the others leave it out.", "The hull is built from a list of measured and predicted phases of these elements, in the same method. Most of those were relaxed by a learned potential and then loosely by DFT, which in a few left the potential's cell as it was.", "In our tests the cohesive energies of 22 transition metals missed by 0.4 eV per atom on average, and a compound carries its elements' errors in proportion.", "A label such as Sr1 counts that element's sites, in the structure's order.", "The formation energy is relative to fcc Sr (ferromagnetic in r²SCAN, unlike the real metal; the moments lower that metal by about 8 meV per Sr atom), bcc Ta, O₂ molecules and N₂ molecules.", "Our list of phases has no other structure of this formula, so none was compared."], "caution": "Some of these results are doubtful; see the notes after them.", "structure": {"cell": {"a": 4.048, "c": 20.429}, "sites": [["Sr", "2a", 0, 0, 0], ["Sr", "4e", 0, 0, 0.1795], ["Ta", "4e", 0, 0, 0.3961], ["O", "4e", 0, 0, 0.3026], ["N", "8g", 0, 0.5, 0.088]], "relaxed_in": "r²SCAN", "before_relaxation": {"source": "a calculated one from the Alexandria database", "space_group": "I4/mmm", "cell": {"a": 4.08, "c": 20.572}, "sites": [["Sr", "2a", 0, 0, 0], ["Sr", "4e", 0, 0, 0.1791], ["Ta", "4e", 0, 0, 0.3962], ["O", "4e", 0, 0, 0.3025], ["N", "8g", 0, 0.5, 0.088]]}}, "values": {"formation_energy_eV_per_atom": -1.858, "energy_above_hull_meV_per_atom": 99, "cohesive_energy_eV_per_atom": 6.05, "band_gap_eV": 0.0, "states_at_fermi_level_per_eV_per_atom": 0.12, "unenhanced_sommerfeld_coefficient_mJ_per_K2_per_mol_of_atoms": 0.27, "density_g_per_cm3": 7.07, "volume_Å3_per_atom": 15.21, "magnetic_order": "none", "formation_energy_with_spin_orbit_eV_per_atom": -1.857, "band_gap_with_spin_orbit_eV": 0.0, "states_at_fermi_level_with_spin_orbit_per_eV_per_atom": 0.11, "dimensions_of_bonding": 3, "is_polar": false, "nearest_neighbours_Å": {"Ta–O": 1.91, "Ta–N": 2.05, "Sr–O": 2.51, "Sr–N": 2.71}, "neighbours": {"Sr1": "8 N at 2.71 Å [distorted SrN₈ cube]", "Sr2": "5 O (1 at 2.51 and 4 at 2.89 Å) and 4 N at 2.76 Å", "Ta": "1 O at 1.91 Å and 4 N at 2.05 Å [TaON₄ square pyramid]", "O": "1 Ta at 1.91 Å and 5 Sr (1 at 2.51 and 4 at 2.89 Å)", "N": "2 Ta at 2.05 Å (162° apart) and 4 Sr (2 at 2.71 and 2 at 2.76 Å)"}, "shortest_distances_of_other_pairs_Å": {"Sr–Ta": 3.25, "Sr–Sr": 3.67}, "lowest_mixture_of_other_formulas": [{"formula": "Sr2TaN3", "space_group": "C2/c", "share_of_atoms": 0.545, "formation_energy_eV_per_atom": -1.357, "structure_is_from": "the Materials Project"}, {"formula": "SrTaO2N", "space_group": "Pmc2_1", "share_of_atoms": 0.455, "formation_energy_eV_per_atom": -2.678, "structure_is_from": "the Materials Project"}], "energy_above_that_mixture_meV_per_atom": 99}, "repeats": [{"of": "relaxation and ground state", "report": ["VASP relaxed Sr₃Ta₂O₂N₄ again in r²SCAN, from our DFT code's structure but with its own starting spins, with VASP's own PAW files and energies of the elements. Our DFT code's values are in brackets.", "It has space group I4/mmm, with a = 4.050 Å (4.048 Å), c = 20.419 Å (20.429 Å), and no atom shifted by more than 0.004 Å within the cell.", "Formation energy: −1.861 eV per atom (−1.858).", "Volume: 15.22 Å³ per atom (15.21).", "Gap: 0.00 eV (0.00)."], "run_times": {"this_calculation": ["The learned potential PET-OMat, finite-difference Hessian to precondition DFT's relaxation (11 atoms): 11 s on 4 vCPUs (AMD EPYC)."]}}], "notes_on_the_results": {"notes": ["The states at the Fermi level are averaged over about 0.1 eV. Its bands overlap so little that this average may be what gives it most of them, so they and the Sommerfeld coefficient are only rough.", "Through its 8 N, Sr1 shares faces with 2 Sr, edges with 4 Sr and 8 Ta, and corners with 8 Sr. Through its 5 O and 4 N, Sr2 shares faces with 5 Sr and 4 Ta, edges with 4 Sr, and corners with 8 Sr and 1 Ta. Through its 1 O and 4 N, Ta shares faces with 4 Sr, edges with 4 Sr, and corners with 1 Sr and 4 Ta (Ta–N–Ta 162°).", "No lower state came from starting with parallel spins.", "Any gap is under 0.05 eV, as the valence and conduction bands touch or nearly do.", "With spin–orbit coupling it has no gap, as the valence and conduction bands touch. Without it there is none, as they touch.", "Its bands, in r²SCAN, touch or overlap only slightly, and that functional can close a real gap."]}, "run_times": {"relaxation_and_ground_state": ["The learned potential PET-MAD, first guess at the structure, which DFT may not use (11 atoms): 13 s on 4 vCPUs (Intel Xeon).", "Our DFT code, r²SCAN single point, 5 runs (11 atoms): from 7 s (243 k-points, light settings) to 12 s (576 k-points) on 4 vCPUs, summing to 46 s.", "Our DFT code, r²SCAN relaxation (11 atoms, 100 k-points, 5 steps): 12 s on 4 vCPUs (AMD EPYC).", "Our DFT code, r²SCAN relaxation (11 atoms, 243 k-points, 4 steps): 6 s on 16 vCPUs (AMD EPYC).", "Our DFT code, r²SCAN single point with band energies, 2 runs (11 atoms, 256 k-points): 7 s (bands at 158 k-points) and 13 s (bands at 462 k-points) on 16 vCPUs (AMD EPYC).", "Our DFT code, r²SCAN single point with band energies, 2 runs (11 atoms, 256 k-points): 11 s (bands at 31 k-points) and 12 s (bands at 30 k-points) on 4 vCPUs (AMD EPYC).", "Our DFT code, r²SCAN single point with density of states (11 atoms, 147 k-points, 1,176-point k-mesh for the density of states): 15 s on 4 vCPUs (Intel Xeon).", "Our DFT code, r²SCAN+SOC single point with density of states (11 atoms, 147 k-points, 1,176-point k-mesh for the density of states): 31 s on 16 vCPUs (AMD EPYC).", "Our DFT code, r²SCAN+SOC single point with band energies (11 atoms, 147 k-points, bands at 11 k-points): 5 s on 16 vCPUs (AMD EPYC).", "Together these used 24 vCPU-minutes."]}}